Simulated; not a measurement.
{"formula": "Ba3BiRu2O9", "space_group": "C2/c", "property": "band gap", "method": {"name": "HSE06, without phonons or spin–orbit coupling", "program": "dft", "known_error": "In our one test on a magnet of a 4d or 5d metal HSE06's gap was about 2 eV wider than the measured one, and in 44 magnetic insulators of 3d metals it missed by 0.7 eV on average."}, "notes": ["HSE06's band edges were sought on its k-mesh, at points where the ground state's bands lie at or near their edges, and where its own levels pointed to a narrower gap. So a place that symmetry doesn't fix is usually taken from those bands, and is only rough.", "Spin–orbit coupling, which is left out, may change this gap.", "Coordinates of k are in the reciprocal axes of the conventional cell.", "The remaining notes are on the crystal's structure and ground state.", "The magnetic orders were compared without spin–orbit coupling, which is strong on Ru, and can change which is lowest.", "r²SCAN can choose the wrong magnetic order, or give one to a crystal that really has none."], "caution": "The crystal's structure or ground state is in some doubt; see the notes after the results.", "values": {"band_gap_eV": 1.76, "gap_type": "indirect", "valence_top_at": "near k = (0.63, 0.03, −0.06)", "conduction_bottom_at": "zone-boundary point k = (0.5, 0.5, 0)", "least_direct_gap_eV": 1.79, "least_direct_gap_at": "zone-boundary point k = (0.5, 0.5, −0.5)", "band_gap_with_spin_orbit_eV": null}, "structure": {"cell": {"a": 5.962, "b": 10.307, "c": 14.76, "beta": 90.95}, "sites": [["Ba", "4e", 0, 0.002, 0.25], ["Ba", "8f", 0.0045, 0.334, 0.6016], ["Bi", "4a", 0, 0, 0], ["Ru", "8f", 0.0106, 0.3332, 0.1635], ["O", "4e", 0, 0.4891, 0.25], ["O", "8f", 0.0276, 0.1742, 0.0945], ["O", "8f", 0.2079, 0.4101, 0.4188], ["O", "8f", 0.2323, 0.2569, 0.2572], ["O", "8f", 0.2393, 0.0903, 0.8993]], "relaxed_in": "r²SCAN", "starting_structure": "a measured one from the Crystallography Open Database"}, "ground_state": {"method": "r²SCAN", "program": "dft", "energy_above_hull_meV_per_atom": 6, "band_gap_eV": 0.83, "band_gap_with_spin_orbit_eV": 0.8, "magnetic_order": "antiferromagnetic"}, "notes_on_the_results": {"notes": ["HSE06 with spin–orbit coupling isn't set up here for magnets. The change that the coupling makes in r²SCAN would leave a gap of 1.73 eV, but what it does to this partly filled shell there needn't hold in HSE06.", "The remaining notes are on the crystal's structure and ground state.", "The ground state's band edges weren't searched for again with spin–orbit coupling, so its gap with that may be too wide."]}, "run_times": {"this_property": ["HSE06 single point with band energies (30 atoms, 24 k-points, bands at 6 k-points, spin-polarised): 3.6 min on 16 vCPUs (AMD EPYC)."]}}